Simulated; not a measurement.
{"formula": "Cs3CoO3", "space_group": "Cmcm", "property": "orbital make-up of the electronic states", "method": {"name": "r²SCAN+U+rVV10 (U = 2.3 eV on Co), with Löwdin's projections of the states", "program": "our DFT code", "known_error": "In our tests on eleven compounds of Cr to Ni, VASP's U, which acts on other orbitals than our DFT code's, gave the d states 1 to 9 points more of the valence edge, in one made the lowest empty state another band's, and moved the d states' centre up by up to 0.4 eV and the anion's p down by up to 0.6 in the five where those were compared, while another choice of orbitals often changes a share by 10 to 60% of itself."}, "notes": ["Our DFT code projects the states on free atoms' orbitals, made orthogonal by Löwdin's method, and our own script averages over energy, so counts and shares are approximate.", "A shell's centre is the mean energy of the middle 80% of its filled states, over all its element's atoms, and its marks are the means around their 10% and 90% points. Its count includes its share of the bonds, so a formally empty shell has one too.", "What a shell has below the lowest energy that is counted, as in the 2s bands of N, O and F, is left out, so its count can be short.", "Energies are from the valence-band top, and states are counted down to −12 eV, or −17 for Cs 5p. A shell may have gaps between its marks, so its centre is a mean and needn't be a level. Weight in a distant band can pull a mark far out, and the centre too.", "The U lowers the filled states of the shell that it acts on and raises the empty ones, so these figures depend on its size.", "The shares of the highest filled and the lowest empty state are means over any states that are degenerate with them. Those within 0.3 eV can differ, since a flatter band nearby can outweigh that state.", "The rest of the states lies in shells that aren't named, such as most elements' outer s, or in no orbital, as between the atoms. Most metals' empty p shells aren't projected on, so their neighbours' counts and shares take in part of that weight.", "The empty d shell of Cs isn't projected on, so the other atoms' shares take in part of that weight.", "These states are calculated without spin–orbit coupling, which would split Cs 5p.", "The remaining notes are on the crystal's structure and ground state.", "In our tests on oxides, the gap in r²SCAN with a U missed measured ones by 0.5 eV on average, and was about as often too wide as too narrow.", "r²SCAN+U+rVV10 can choose the wrong magnetic order, or give one to a crystal that really has none."], "caution": "The crystal's structure or ground state is in some doubt; see the notes after the results.", "structure": {"cell": {"a": 9.56, "b": 11.838, "c": 6.058}, "sites": [["Cs", "4c", 0, 0.1073, 0.25], ["Cs", "8g", 0.2002, 0.3871, 0.25], ["Co", "4c", 0, 0.7089, 0.25], ["O", "4c", 0, 0.8605, 0.25], ["O", "8g", 0.1653, 0.6424, 0.25]], "relaxed_in": "r²SCAN+U+rVV10 (U = 2.3 eV on Co)", "starting_structure": "a calculated one from the Alexandria database"}, "values": {"filled_shells": {"Cs 5p": {"electrons_per_atom": 5.9, "centre_eV": -8.23, "lower_mark_eV": -9.1, "upper_mark_eV": -7.6}, "Co 3d": {"electrons_per_atom": 6.9, "centre_eV": -4.31, "lower_mark_eV": -5.9, "upper_mark_eV": -1.2}, "O 2p": {"electrons_per_atom": 5.2, "centre_eV": -1.88, "lower_mark_eV": -4.1, "upper_mark_eV": -0.5}}, "shares_within_0.3_eV_of_the_valence_band_top_percent": {"O 2p": 74, "Co 3d": 20, "the rest": 6}, "shares_within_0.3_eV_of_the_conduction_band_bottom_percent": {"Co 3d": 75, "O 2p": 20, "the rest": 5}, "shares_of_the_highest_filled_state_percent": {"O 2p": 74, "Co 3d": 20, "the rest": 5}, "shares_of_the_lowest_empty_state_percent": {"Co 3d": 73, "O 2p": 17, "the rest": 10}}, "ground_state": {"method": "r²SCAN+U+rVV10", "program": "our DFT code", "energy_above_hull_meV_per_atom": 0, "magnetic_order": "antiferromagnetic"}, "notes_on_the_results": {"notes": ["The highest energy at which Cs 5p holds most of the states is −7.53 eV, and the next band begins 1.55 eV above that.", "The remaining notes are on the crystal's structure and ground state.", "The crystal's relaxation began in space group P2_1/m with 14 atoms in the primitive cell, and ended within 0.03 Å of the higher symmetry of space group Cmcm.", "The electrons with a U may settle in several states, and this is the lowest that a search found in this cell."]}, "run_times": {"this_property": ["Our DFT code, r²SCAN+U+rVV10 single point with density of states (28 atoms, 36 k-points, 288-point k-mesh for the density of states, spin-polarised): 6.0 min on 16 vCPUs (Intel Xeon)."]}}